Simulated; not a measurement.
{"formula": "Rh2MnAl", "space_group": "P4/mmm", "property": "magnetic ground state among collinear orders", "method": {"name": "r²SCAN", "program": "dft", "known_error": "On metals of V to Ni other than oxides and halides in our tests, it told rightly whether a magnet has a net moment or is an antiferromagnet in 82 of 96, made strong magnets' net moments 14% too large on average, and gave moments to 13 of 22 that have no magnetic order. Its competing phases and elements may have used any of our builds. Put on one zero, their energies agreed within 0.13 meV per atom in nine of ten, but about one magnetic run in fifty ended in another state."}, "notes": ["The moments are spins alone, and a site's is that within a sphere whose radius is about 0.4 of its atom's shortest bond.", "Plain r²SCAN's moments in the antiferromagnetic metals that we tested were about right where the measured ones are large, but 1 to 2 μB too high where those are about 2 μB or less. Plain r²SCAN also gives moments, small or large, to many metals that have no magnetic order."], "caution": "Some of these results are doubtful; see the notes after them.", "values": {"magnetic_order": "antiferromagnetic", "kind_of_order_is_decided_in_this_method": true, "net_moment_μB_per_formula_unit": 0.0, "site_moments_μB": {"Rh": [0.11, -0.11], "Mn": [3.97, -3.97]}, "list_of_orders": [{"order": "the ground state's order (spins opposed in half of the Mn–Mn pairs at 3.00 Å, half at 4.25 Å and all at 6.06 Å)", "energy_meV_per_magnetic_atom": -14.7}, {"order": "parallel spins", "energy_meV_per_magnetic_atom": 0}, {"order": "spins opposed in none of the Mn–Mn pairs at 3.00 Å, none at 4.25 Å and all at 6.06 Å", "energy_meV_per_magnetic_atom": 2.8}, {"order": "spins opposed in all of the Mn–Mn pairs at 3.00 Å, none at 4.25 Å and all at 6.06 Å", "energy_meV_per_magnetic_atom": 16.0}]}, "structure": {"cell": {"a": 2.988, "c": 6.101}, "sites": [["Rh", "2g", 0, 0, 0.2608], ["Mn", "1c", 0.5, 0.5, 0], ["Al", "1d", 0.5, 0.5, 0.5]], "relaxed_in": "r²SCAN", "starting_structure": "a calculated one from the Open Quantum Materials Database"}, "ground_state": {"method": "r²SCAN", "program": "dft", "energy_above_hull_meV_per_atom": 15}, "notes_on_the_results": {"notes": ["By their coarse meshes of k-points, the list's energies can be several meV off.", "The crystal lies 15 meV per atom above another structure of this formula, one from the Materials Project in space group Fm-3m.", "Spins are opposed in half of the Mn–Mn pairs at 2.99 Å and in half at 4.23 Å. The spins form (112) layers 1.7 Å apart, two up and two down.", "This is the lowest state found from eight collinear starts. The list's distances and energies, per Mn, are from rougher runs with fewer k-points, on the structure relaxed from parallel spins. With the two compared states relaxed and with the full k-points, this state lies 21 meV per Mn below parallel spins. The list leaves out further states, from +34 up.", "In its magnetic order, a distortion shifts atoms by up to 0.02 Å, which is averaged out in the structure that is given."]}}